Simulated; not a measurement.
{"formula": "Fr2ZrS3", "space_group": "Cmcm", "property": "spin–orbit splittings at the band edges", "method": {"name": "r²SCAN with spin–orbit coupling", "program": "dft", "known_error": "In our tests on 11 semiconductors with no atom heavier than tellurium, r²SCAN's split-off energies were typically 5% under the measured ones (in Carrier and Wei, arXiv:cond-mat/0403409), while its gaps are usually too narrow, and its spin splittings have had only one test against measurement (Sakano et al., arXiv:1205.3005)."}, "notes": ["The bands, and so the gap, were made self-consistent with spin–orbit coupling, with no atom moved.", "The crystal has an inversion, which with time reversal keeps every level twofold, so no band's spins are split.", "Coordinates of k are in the reciprocal axes of the conventional cell.", "The remaining notes are on the crystal's structure and ground state.", "Nearly all the compounds of Fr from which the hull is built are copies of like elements' compounds, so a missing competing phase is likelier than usual.", "The gap in r²SCAN+rVV10 is typically 20 to 30% too narrow, by our tests."], "structure": {"cell": {"a": 12.953, "b": 9.289, "c": 6.865}, "sites": [["Fr", "8g", 0.1563, 0.1584, 0.25], ["Zr", "4c", 0, 0.581, 0.25], ["S", "4c", 0, 0.8355, 0.25], ["S", "8e", 0.3685, 0, 0]], "relaxed_in": "r²SCAN+rVV10", "starting_structure": "a guess, made by putting other elements into another crystal's structure, with its cell estimated from like compounds, by learned potentials and a fit to DFT's volumes"}, "values": {"r²SCAN_gap_without_the_coupling_eV": 2.2, "r²SCAN_gap_with_the_coupling_eV": 2.2, "valence_top_at": "zone-boundary point k = (1, 0, 0)", "conduction_bottom_at": "zone-boundary point k = (1, 0, 0)", "valence_spin_splitting_meV": 0, "valence_spin_splitting_coefficient_α_eV_Å": 0, "conduction_spin_splitting_meV": 0, "conduction_spin_splitting_coefficient_α_eV_Å": 0}, "ground_state": {"method": "r²SCAN+rVV10", "program": "dft", "energy_above_hull_meV_per_atom": 0, "magnetic_order": "none"}, "notes_on_the_results": {"notes": ["Without the coupling, neither edge is a threefold level that lies clear of the other bands, so no split-off energy is given."]}, "run_times": {"this_property": ["r²SCAN single point, 2 runs (12 atoms): 12 s (24 k-points) and 29 s (90 k-points) on 4 vCPUs (Intel Xeon).", "r²SCAN single point with band energies (12 atoms, 24 k-points, bands at 58 k-points): 16 s on 16 vCPUs (Intel Xeon).", "r²SCAN single point with band energies (12 atoms, 24 k-points, bands at 4 k-points): 18 s on 4 vCPUs (Intel Xeon).", "r²SCAN+SOC single point with band energies (12 atoms, 24 k-points, with a search for the band edges over many further k-points): 5.4 min on 16 vCPUs (Intel Xeon).", "Together these used 95 vCPU-minutes."]}}